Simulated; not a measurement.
{"formula": "ThGe2", "space_group": "Cmcm", "property": "Bader charges", "method": {"name": "r²SCAN, with Bader's analysis of the density", "program": "our DFT code", "known_error": "In our tests on over 100 crystals, our DFT code's and VASP's mean charges of an element differed by 0.01 e in the median, and by about 0.3 e at most, in perchlorates, where our DFT code's match a calculation with all the electrons."}, "notes": ["Sites are numbered by element in the order of the structure's list, and are given only where an element's atoms differ by 0.05 e or more.", "A Bader charge is not an oxidation state: in a salt it's usually smaller, and in an alloy it also counts how the atoms share the space.", "Our own script averages the atoms' charges, and gives any maximum of the density on a bond between two like atoms of a non-metal or metalloid to those atoms.", "Electrons between the atoms, as in an electride, count as an atom's unless the density has a maximum there.", "The values leave out spin–orbit coupling.", "The remaining notes are on the crystal's structure and ground state.", "A real form can lie above another if it is made at high pressure or temperature. DFT can also misrank two forms, as r²SCAN puts rutile above anatase, and hcp Co above bcc."], "values": {"mean_charges_e": {"Th": 1.67, "Ge": -0.84}, "charges_of_unlike_sites_e": {"Ge1": -0.96, "Ge2": -0.71}, "mean_basin_volumes_Å3": {"Th": 23.3, "Ge": 23.7}}, "structure": {"cell": {"a": 4.144, "b": 17.15, "c": 3.982}, "sites": [["Th", "4c", 0, 0.1096, 0.25], ["Ge", "4c", 0, 0.4538, 0.25], ["Ge", "4c", 0, 0.7489, 0.25]], "relaxed_in": "r²SCAN", "starting_structure": "a calculated one from the Materials Project"}, "ground_state": {"method": "r²SCAN", "program": "our DFT code", "energy_above_hull_meV_per_atom": 23, "magnetic_order": "none"}, "notes_on_the_results": {"notes": ["The remaining notes are on the crystal's structure and ground state.", "The crystal lies 23 meV per atom above another structure of this formula, one from the Materials Project in space group Cmmm."]}, "run_times": {"this_property": ["Our DFT code, r²SCAN single point with Bader charges (6 atoms, 630 k-points): 27 s on 4 vCPUs (AMD EPYC)."]}}